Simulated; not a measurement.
{"formula": "TlSe", "space_group": "I4/mcm", "property": "relaxed structure and ground state", "method": {"name": "r²SCAN", "program": "VASP 6.6.1", "in_general": "The crystal is relaxed with density functional theory in VASP, a plane-wave PAW code, using r²SCAN, a meta-GGA functional, with spin. DFT starts from a learned potential's guess (PET-MAD or PET-OMat) where that lies near the starting structure, and from the starting structure too where the guess goes far. A few collinear magnetic orders are tried wherever a moment survives, and the relaxation keeps the starting symmetry unless such an order lowers it. All this is at 0 K, for perfectly ordered crystals, without zero-point energy, spin–orbit coupling, a Hubbard U or long-range dispersion forces. VASP gives the energies, forces and stresses, and our own optimiser moves the atoms and the cell, with the stress corrected for the finite cutoff.", "caveats": ["Spin–orbit coupling, which is left out, may narrow or close this gap. In our tests on 202 insulators with thallium, pooled over methods from PBE and r²SCAN to hybrids and G₀W₀, it took 0.15 eV off the gap in the median, and up to 1.0."]}, "values": {"volume_Å3_per_atom": 29.37, "density_g_per_cm3": 8.01, "formation_energy_eV_per_atom": -0.375, "cohesive_energy_eV_per_atom": 2.68, "band_gap_eV": 0.38, "least_direct_gap_eV": 0.97, "magnetic_order": "none"}, "structure": {"cell": {"a": 8.146, "c": 7.082}, "sites": [["Tl", "4a", 0, 0, 0.25], ["Tl", "4b", 0, 0.5, 0.25], ["Se", "8h", 0.177, 0.677, 0]], "relaxed_in": "r²SCAN", "starting_structure": "a measured one from the Crystallography Open Database", "before_relaxation": {"space_group": "I4/mcm", "cell": {"a": 8.02, "c": 6.971}, "sites": [["Tl", "4a", 0, 0, 0.25], ["Tl", "4b", 0, 0.5, 0.25], ["Se", "8h", 0.1784, 0.6784, 0]]}}, "measured": ["Measured at an unlisted temperature: a = 8.020 Å and c = 6.971 Å (Bradtmöller et al., Zeitschrift für anorganische und allgemeine Chemie 620, 1073, 1994; COD 1523293). The relaxed volume is 4.8% larger. In the measured cell, the relaxed fractional coordinates put every atom within 0.02 Å of its measured place."], "notes_on_the_results": {"notes": ["Relaxed TlSe: space group I4/mcm, 8 atoms in the primitive cell, 29.37 Å³ per atom, 8.01 g/cm³", "Neighbours: Tl1 has 8 Se at 3.48 Å and 2 Tl at 3.54 Å. Tl2 has 4 Se at 2.70 Å [TlSe₄ tetrahedron, angles 98 to 115°]. Se has 6 Tl (2 at 2.70 and 4 at 3.48 Å, the nearest two 82° apart).", "Formation energy: −0.375 eV per atom, from hcp Tl (space group P6_3/mmc) and trigonal Se (space group P3_121).", "Cohesive energy: 2.68 eV per atom, from free atoms. The elements' own are Tl 2.08, Se 2.53. These all leave out spin–orbit coupling, which usually lowers a free atom's energy more than a bound one's, and so would probably lower the crystal's cohesive energy.", "Magnetism: no moments survive from a start with parallel spins.", "Band gap (r²SCAN): 0.38 eV, indirect, from the zone-boundary point k = (1, 0, 0) to a point near k = (0.5, 0.5, 0.26). The least direct gap is 0.97 eV, at a point near k = (0, 0, 0.86). Spin–orbit coupling, which is left out, may narrow or close this gap. In our tests on 202 insulators with thallium, pooled over methods from PBE and r²SCAN to hybrids and G₀W₀, it took 0.15 eV off the gap in the median, and up to 1.0. Here k is in the reciprocal axes of the conventional cell."]}, "run_times": {"this_calculation": ["VASP, r²SCAN single point (8 atoms, 3×3×3 k-mesh, spin-polarised, light settings): 93 s on 4 vCPUs (Intel Xeon).", "The learned potential PET-OMat, finite-difference Hessian to precondition DFT's relaxation, 2 runs (8 atoms): 11 s each on 4 vCPUs (AMD EPYC).", "VASP, r²SCAN relaxation (8 atoms, 3×3×3 k-mesh, 4 steps): 2.9 min on 4 vCPUs (Intel Xeon).", "VASP, r²SCAN relaxation (8 atoms, 5×5×5 k-mesh, 3 steps): 3.3 min on 16 vCPUs (AMD EPYC).", "VASP, r²SCAN single point with band energies (8 atoms, 5×5×5 k-mesh, bands at 114 k-points): 7.7 min on 4 vCPUs (Intel Xeon).", "Together these used 1.7 vCPU-hours."]}}